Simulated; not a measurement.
{"formula": "AlSb", "crystal": "AlSb", "space_group": "F-43m", "property": "how much a point defect lowers the lattice thermal conductivity", "of": {"defect": "Mg between the atoms", "charge": 2, "unpaired_electrons": 0, "masses_amu": {"Mg": 24.3}, "1e20_per_cm3_as_percent_of_the_atoms": 0.3}, "series": ["Defects between the atoms in AlSb, at a charge of +2, as scatterers of heat", "Mg between the atoms in AlSb, at each charge, as a scatterer of heat", "Mg between the atoms in different crystals, at a charge of +2, as a scatterer of heat"], "method": {"programs": "VASP 6.6.1 for the forces, phono3py 4.13 for three-phonon scattering and the Boltzmann equation, FourPhonon 1.3 for four-phonon scattering, and our own scripts for the sum over the three lowest branches, isotope scattering (by Tamura's formula), relaxations, force constants and T-matrix", "steps": ["The defect's spin and starting structure were taken from a separate search of ours in VASP, among several structures. By that search's energies in r²SCAN+rVV10, set against HSE06's band edges, this is its stable charge for Fermi levels from 0 to 0.97 eV above the valence-band top, in a gap of 1.76 eV.", "It was relaxed in r²SCAN in supercells of 64 and 216 sites, and from r²SCAN's structure in HSE06 and in PBEsol in 64, each at that method's own lattice constants, in a uniform background charge. Since one k-point can distort a defect in the small supercell, r²SCAN relaxed it there with 4 symmetric ones, and the force that one alone then leaves was taken out of the other two methods' relaxations. Its distances and stretching constants are given for the large supercell in r²SCAN, and for the small one in the other two.", "In each of those, force constants were calculated for the guest and its first neighbours, and for any far-moved or spin-bearing atoms and their neighbours, by moves of ±0.02 Å, with symmetry used for equivalent atoms. HSE06 and PBEsol take the change from the small supercell to the large one from r²SCAN. Further out, to about 12 Å, the change in the force constants comes from the defect's strain and the pure crystal's third-order constants.", "Each phonon's rate of scattering is the T-matrix's, which holds to all orders for one defect in an endless crystal (after Mingo and others, 2010). It's averaged over the defect's orientations, multiplied by the concentration, and added to the phonon's other rates. A rate that is given for a frequency is a weighted mean over the phonons within about 12% of it, each scaled to it as the fourth power (or within about 20% and as the square, for the pure crystal's). So near a sharp resonance it can be far from the rate at that very frequency. Mass and bonds interfere, so their separate parts don't add up to the whole. A resonance here is a frequency at which one scattering channel's phase shift rises through an odd multiple of π/2, where that channel scatters as strongly as it can. It may be sharp or very broad, and is counted only if the shift goes on by at least 0.1π before it falls back. The shifts are found with the crystal's spectrum smoothed over about 0.2% of its highest frequency, so a resonance that needs a sharper feature of that spectrum, such as a flat band's edge, isn't counted. In 200 tests on coarser grids of frequencies and wavevectors, 96% gave the same result within 3%. In the others the lowest resonance moved by up to 60%, or was found on only one grid.", "The pure crystal was relaxed in each method, at 0 K and with no thermal expansion. HSE06's was relaxed in r²SCAN with the hybrid's change in the forces and stress added, as found in a supercell of 64 atoms.", "Its harmonic force constants come from moving each atom by ±0.02 Å, in r²SCAN in a supercell of 216 atoms. HSE06's and PBEsol's are those, plus the method's own difference from r²SCAN in 64 atoms. Each supercell has one k-point, away from Γ, and a cutoff of 420 eV. The dipoles' long-range part has VASP's Born charges in PBEsol, and the electronic permittivity in r²SCAN from our DFT code. It's multiplied by 1.05 in HSE06 and 0.91 in PBEsol, as fitted to their distant force constants.", "Its third- and fourth-order constants were fitted to the forces in small, randomly shaken supercells, in r²SCAN and in PBEsol. HSE06 has no fit of its own. It takes r²SCAN's, with the third order multiplied by 1.04, the ratio of the two methods' cubic forces in one shaken supercell.", "The conductivity is the lattice's alone, with three-phonon, four-phonon and natural isotope scattering, and is a mean over directions unless one is named. Relaxation times were summed over a mesh of 29,791 wavevectors, except in the three lowest branches, which our own script summed over 6,000 distinct ones that crowd towards Γ. There the three- and four-phonon rates are interpolated, with the three-phonon ones near Γ calculated on meshes two and four times as fine. For longer waves than were calculated, both are taken to fall as the square of the frequency. What the full solution of the Boltzmann equation adds to the relaxation times' result was taken from a mesh of 9,261 wavevectors, and the tunnelling between branches was added."], "known_error": "This method missed our pass mark against measurements at 300 K. For 11 impurities that give few free carriers, r²SCAN's added thermal resistivity is typically off by a factor of 1.6, either way, where the mark was 1.5. The worst three are off by 2.5 to 3, and the conductivity itself typically by 22%. Of 21 pairs of their samples that differ clearly, 15 are in the right order. A twelfth impurity gave no result. No interstitial is in that check. It's much worse for dopants that give free carriers. For five in Si, 3C-SiC and GaN, the measured added resistivity is typically four times r²SCAN's, and can be far more, probably because the carriers' own scattering is left out. So these values aren't those of a crystal with that many free carriers. The change in the force constants is cut off beyond the nearest atoms, in every method alike. Against r²SCAN's own forces for a frozen sound wave, on ten dopants, that put the bonds' part of the scattering off by about 10% in the middle of the acoustic band, and by a typical factor of 1.5 (2.7 at worst) at the lowest frequencies tested, either way. Against published calculations of 12 defects, r²SCAN's added resistivity is within 40% for nine. For three shallow dopants it's about two to four times smaller than theirs, which we haven't explained."}, "results": {"r²SCAN": {"mean_conductivity_at_300_K_without_free_carriers_W_per_m_K": {"pure": 62.6, "1e17 per cm³": 62.5, "1e18 per cm³": 61.8, "1e19 per cm³": 56.3, "1e20 per cm³": 36.7, "1e21 per cm³": 16.5}, "defects_per_cm3_that_lower_it_by": {"a tenth": 9.9e+18, "half": 1.7e+20}, "with_1e20_defects_per_cm3": {"fall_at_300_K_percent": 41, "added_thermal_resistivity_at_300_K_m_K_per_kW": 11, "conductivity_at_300_K_with_part_of_the_scattering_W_per_m_K": {"the change of the bonds alone, as if the guest had no mass": 38.0}, "other_conductivities_W_per_m_K": {"at 200 K": {"pure": 104, "with_defects": 52.3}, "at 400 K": {"pure": 42.9, "with_defects": 28.3}, "at 600 K": {"pure": 25.1, "with_defects": 19.1}, "with boundaries that limit free paths to 20 nm, at 300 K": {"pure": 6.33, "with_defects": 4.66}, "with boundaries that limit free paths to 100 nm, at 300 K": {"pure": 17.9, "with_defects": 10.9}, "with boundaries that limit free paths to 1000 nm, at 300 K": {"pure": 42.6, "with_defects": 23.2}}, "below_which_half_of_the_heat_is_carried_by_relaxation_times_at_300_K": {"frequency_THz": {"pure": 1.9}, "free_path_nm": {"pure": 350}}, "mean_scattering_rates_of_phonons_at_300_K_per_ns": {"0.5 THz": {"by_the_defects": 0.013, "by_their_bonds_alone": 0.0089, "in_the_pure_crystal": 1.5}, "1 THz": {"by_the_defects": 0.36, "by_their_bonds_alone": 0.24, "in_the_pure_crystal": 2.8}, "1.5 THz": {"by_the_defects": 4.9, "by_their_bonds_alone": 3.9, "in_the_pure_crystal": 8.6}, "2 THz": {"by_the_defects": 24, "by_their_bonds_alone": 24, "in_the_pure_crystal": 19}, "3 THz": {"by_the_defects": 67, "by_their_bonds_alone": 68, "in_the_pure_crystal": 14}}}, "lowest_resonance": {"frequency_THz": 3.1}, "the_guest's_neighbours": [{"to": "4 Al", "distance_Å": 2.85, "stretching_constant_eV_per_Å2": 2.3}, {"to": "6 Sb", "distance_Å": 3.09, "stretching_constant_eV_per_Å2": 1.0}], "principal_stiffnesses_against_moving_that_atom_alone_eV_per_Å2": {"Mg": [3.7, 3.7, 3.7]}}, "PBEsol": {"mean_conductivity_at_300_K_without_free_carriers_W_per_m_K": {"pure": 40.7, "1e17 per cm³": 40.7, "1e18 per cm³": 40.4, "1e19 per cm³": 38.5, "1e20 per cm³": 28.7, "1e21 per cm³": 13.9}, "defects_per_cm3_that_lower_it_by": {"a tenth": 2.1e+19, "half": 3.4e+20}, "with_1e20_defects_per_cm3": {"fall_at_300_K_percent": 29, "added_thermal_resistivity_at_300_K_m_K_per_kW": 10, "conductivity_at_300_K_with_part_of_the_scattering_W_per_m_K": {"the change of the bonds alone, as if the guest had no mass": 29.8}, "other_conductivities_W_per_m_K": {"at 200 K": {"pure": 68.7, "with_defects": 42.7}, "at 400 K": {"pure": 28.0, "with_defects": 21.5}, "at 600 K": {"pure": 16.6, "with_defects": 14.0}, "with boundaries that limit free paths to 20 nm, at 300 K": {"pure": 5.02, "with_defects": 3.79}, "with boundaries that limit free paths to 100 nm, at 300 K": {"pure": 12.2, "with_defects": 8.17}, "with boundaries that limit free paths to 1000 nm, at 300 K": {"pure": 25.9, "with_defects": 17.0}}, "below_which_half_of_the_heat_is_carried_by_relaxation_times_at_300_K": {"frequency_THz": {"pure": 1.3}, "free_path_nm": {"pure": 400}}, "mean_scattering_rates_of_phonons_at_300_K_per_ns": {"0.5 THz": {"by_the_defects": 0.018, "by_their_bonds_alone": 0.013, "in_the_pure_crystal": 1.7}, "1 THz": {"by_the_defects": 0.6, "by_their_bonds_alone": 0.44, "in_the_pure_crystal": 3.1}, "1.5 THz": {"by_the_defects": 13, "by_their_bonds_alone": 12, "in_the_pure_crystal": 17}, "2 THz": {"by_the_defects": 56, "by_their_bonds_alone": 56, "in_the_pure_crystal": 35}, "3 THz": {"by_the_defects": 61, "by_their_bonds_alone": 60, "in_the_pure_crystal": 35}}}, "lowest_resonance": {"frequency_THz": 2.9}, "the_guest's_neighbours": [{"to": "4 Al", "distance_Å": 2.85, "stretching_constant_eV_per_Å2": 2.2}, {"to": "6 Sb", "distance_Å": 3.08, "stretching_constant_eV_per_Å2": 1.0}], "principal_stiffnesses_against_moving_that_atom_alone_eV_per_Å2": {"Mg": [3.7, 3.7, 3.7]}}}, "structure": {"host": {"cell_in_Å": {"r²SCAN": {"a": 6.184}, "PBEsol": {"a": 6.169}}, "sites_in_r²SCAN": [["Al", "4a", 0.0, 0.0, 0.0], ["Sb", "4c", 0.25, 0.25, 0.25]], "starting_structure": "a measured one from the Crystallography Open Database"}, "the_guest's_place_in_r²SCAN_as_fractions_of_the_cell": [0.25, 0.249, 0.75], "nearby_atoms_in_r²SCAN_in_Å_from_the_guest_with_x_along_a_and_y_in_the_plane_of_a_and_b": [["Mg", 0.0, 0.0, 0.0], ["Al", -1.65, -1.64, 1.65], ["Al", 1.64, 1.65, 1.64], ["Al", -1.64, 1.65, -1.64], ["Al", 1.65, -1.64, -1.65], ["Sb", 0.0, 0.0, 3.09], ["Sb", -3.09, 0.0, 0.0], ["Sb", 0.0, -3.09, 0.0], ["Sb", 3.09, 0.0, 0.0], ["Sb", 0.0, 0.01, -3.09], ["Sb", 0.0, 3.1, 0.0]]}, "notes": {"on all the methods": ["These values are for this defect alone, spread at random, with no clusters or precipitates. The higher concentrations may be far more than the crystal can dissolve.", "A charged defect comes with free carriers or with other defects that balance its charge, and their own scattering is left out, as is any heat that carriers conduct. For a shallow dopant, the free carriers can scatter more than the dopant does.", "The charge's pull on the ions is included only within the supercell. In 16 tests in r²SCAN, carrying it on to 11 Å by Coulomb's law typically raised the added resistivity by about 10% (from −4 to +21%), so it's probably a little low here, unless other charges screen that pull. The rates at the lowest frequencies typically rose by half, and at most nearly threefold, while some others fell. In 56 more tests it moved the lowest resonance by over 10% in about a tenth, and at most by a factor of two.", "Spin–orbit coupling is left out.", "In r²SCAN, the added resistivity at 1e20 per cm³ changes by 0.69% without the finest mesh of wavevectors, by relaxation times.", "The pure crystal's own force constants and scattering rates were calculated once beforehand, in 218 core-hours, which the runs below leave out.", "VASP prints its BRMIX warning once in a charged cell's first, rough run, since that starts from neutral atoms' density. That one is harmless."], "on PBEsol": ["Left free, it lost some of the symmetry of r²SCAN's structure in the small supercell, but gained only 2 meV by that. The single k-point lacks that symmetry too and is the likely cause, so it was relaxed again with the symmetry held, and that is the structure used."]}, "run_times": ["r²SCAN relaxation in VASP, 5 runs (65 to 217 atoms): 887 to 1,742 s each on 32 vCPUs (AMD EPYC, Intel Xeon).", "r²SCAN relaxation in VASP (65 atoms): 93 s on 16 vCPUs (Intel Xeon).", "r²SCAN force constants in VASP (65 atoms): 716 s on 16 vCPUs (AMD EPYC).", "the change in the force constants, and the supercell's stability, 4 runs: 1 to 2 s each on 4 vCPUs (AMD EPYC, Intel Xeon).", "r²SCAN force constants in VASP, 3 runs (217 atoms): 1,214 to 2,133 s each on 32 vCPUs (AMD EPYC, Intel Xeon).", "the T-matrix, and the Boltzmann equation in phono3py, 3 runs: 351 to 403 s each on 16 vCPUs (AMD EPYC).", "the scattering's phase shifts, for any resonances, 3 runs: 73 to 121 s each on 16 vCPUs (AMD EPYC).", "HSE06 relaxation in VASP (65 atoms): 674 s on 16 vCPUs (AMD EPYC).", "HSE06 force constants in VASP (65 atoms): 1,735 s on 16 vCPUs (AMD EPYC).", "PBEsol relaxation in VASP, 2 runs (65 atoms): 69 to 249 s each on 16 vCPUs (Intel Xeon).", "PBEsol force constants in VASP (65 atoms): 357 s on 16 vCPUs (AMD EPYC)."]}